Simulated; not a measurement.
{"material": "amorphous B₆₉N₃₁ at 2.935 g/cm³", "nominal_atomic_percent": {"B": 69.0, "N": 31.0}, "how_its_cells_were_made": "Learned potentials (NEPs) cooled 6 melts of about 100 atoms (starting temperature 4000 to 4600 K) at 8.8 to 40 K/ps, at the stated density. Of several coolings of each, the amorphous one of lowest energy was annealed by the learned potential PET-MAD. The amorphous ones were 6 from NEP89. VASP, in r²SCAN+rVV10 without spin, then relaxed each glass's atoms at 0 K. Springs hindered gas molecules from forming while it was hot. The density is an input. So fast a quench leaves far more dangling bonds than a real film has, and the composition may really crystallise or unmix.", "cell": "Number 4 of 6. One cell's values scatter about the glass's.", "atoms_in_the_cell": {"B": 69, "N": 31}, "structure": {"method": "A learned potential's quench, last relaxed in r²SCAN+rVV10 by our DFT code.", "cubic_cell_side_angstrom": 8.74, "positions_angstrom": {"B": [[5.61, 6.94, 2.58], [7.68, 5.74, 6.29], [8.55, 0.76, 7.66], [7.83, 5.19, 4.58], [0.76, 8.21, 8.45], [4.7, 2.84, 4.46], [7.69, 7.95, 8.31], [3.12, 2.96, 0.21], [4.84, 5.32, 7.02], [1.51, 0.86, 1.01], [1.89, 8.58, 3.07], [8.35, 3.62, 4.81], [8.36, 7.53, 3.47], [8.44, 6.64, 7.32], [2.97, 1.64, 7.59], [8.61, 6.58, 0.32], [3.28, 4.74, 6.27], [7.06, 4.25, 6.12], [2.07, 6.04, 6.61], [6.72, 1.52, 5.88], [0.62, 2.31, 2.84], [5.56, 0.97, 8.09], [0.47, 6.33, 5.7], [4.44, 0.77, 5.9], [6.17, 4.8, 0.97], [7.63, 4.04, 1.28], [1.06, 7.56, 6.73], [5.08, 0.45, 3.6], [7.05, 7.16, 1.03], [3.1, 1.09, 4.93], [2.87, 7.3, 4.84], [6.82, 7.28, 6.79], [1.34, 6.23, 3.29], [3.47, 5.39, 0.85], [0.81, 8.73, 5.44], [5.22, 6.89, 7.2], [6.22, 4.94, 3.99], [7.82, 1.55, 1.11], [8.26, 4.93, 7.76], [2.23, 4.22, 2.12], [4.82, 3.88, 2.07], [4.72, 6.23, 0.02], [5.0, 3.05, 6.82], [7.57, 1.19, 4.32], [6.87, 8.52, 5.46], [3.63, 8.23, 1.69], [7.79, 2.73, 6.15], [0.76, 2.47, 8.05], [3.15, 7.12, 0.53], [1.29, 7.39, 1.04], [2.27, 7.21, 7.84], [6.56, 0.16, 0.46], [6.97, 0.25, 7.14], [3.95, 7.84, 7.78], [2.1, 4.49, 7.68], [2.28, 2.17, 6.03], [2.27, 3.22, 4.61], [5.56, 2.79, 0.81], [4.89, 7.06, 5.04], [3.75, 6.65, 6.29], [3.72, 5.33, 3.72], [6.75, 2.57, 3.02], [6.81, 0.2, 2.1], [0.78, 1.42, 6.39], [7.16, 2.93, 7.85], [3.27, 1.89, 2.52], [0.07, 5.05, 1.58], [3.36, 3.22, 7.15], [0.8, 3.17, 5.99]], "N": [[1.99, 1.88, 0.02], [5.74, 2.47, 8.11], [2.53, 4.35, 0.44], [2.67, 6.33, 3.89], [4.69, 8.13, 2.57], [8.24, 8.62, 4.53], [8.18, 1.98, 8.48], [4.03, 1.61, 3.76], [3.67, 4.82, 2.3], [7.15, 7.54, 2.53], [6.95, 2.69, 1.58], [2.17, 8.66, 4.51], [5.35, 8.45, 4.98], [1.02, 7.59, 2.52], [6.44, 1.08, 3.23], [5.8, 6.27, 1.11], [0.76, 3.9, 7.45], [5.66, 3.57, 3.47], [5.27, 2.05, 5.71], [0.13, 6.32, 4.25], [7.18, 4.31, 8.59], [3.49, 4.12, 4.77], [8.19, 2.56, 3.73], [1.15, 5.11, 2.42], [5.18, 6.04, 3.92], [4.15, 2.57, 1.39], [4.15, 0.59, 7.48], [0.37, 1.38, 1.84], [2.64, 0.59, 2.02], [5.65, 4.33, 6.4], [2.03, 2.86, 3.02]]}}, "density": {"method": "It's an input.", "g_per_cm3": 2.94}, "pressure": {"method": "The static pressure at that density, in r²SCAN+rVV10 by our DFT code.", "known_error": "It was within 1.5 GPa of VASP's in 19 films. It depends on the quench, and isn't a prediction of a deposited film's stress.", "gpa": 7.4}, "thermal_conductivity": {"method": "Calculated by the harmonic theory of Allen and Feldman, in r²SCAN+rVV10 without spin, by our plane-wave PAW DFT code. That relaxed the cell's atoms again at its volume, to 0.003 eV/Å, and found its force constants by perturbation theory, at 500 eV and the k-point (¼, ¼, ¼). They were interpolated to 4×4×4 wavevectors, with the long-ranged forces of the Born charges. A mode's diffusivity sums its couplings to the others by the heat flux, and we gave that sum's delta function a Gaussian's standard deviation of 2.4 meV, which is four spacings of the lower half of the modes. The modes have Bose–Einstein statistics, and the structure is frozen at every temperature. Anharmonicity, the long free paths of sound waves, any electrons' heat and a film's interfaces are left out.", "known_error": "It failed its check, and can read far too low. For 17 films of silicon nitride, silicon and carbon at room temperature, it gave a median 0.7 of the measured value, and 0.4 to 1.0 for eight in ten. It told them apart no better than one constant does. Hydrogenated silicon came out at a third of the measured value, and a bulk diamond-like carbon at under a tenth. Three carbon films read 0.8 to 1.5 at room temperature, and 0.4 to 0.9 at 100 K.", "cautions": ["Some of these results are doubtful; see the notes after them."], "at_300_k_w_per_m_k": 2.04, "along_x_y_and_z_at_300_k_w_per_m_k": [2.17, 1.99, 1.96], "by_temperature_w_per_m_k": {"100 K": 0.479, "150 K": 0.922, "200 K": 1.36, "250 K": 1.73, "300 K": 2.04, "400 K": 2.48, "500 K": 2.76, "600 K": 2.93}, "notes_on_the_results": {"cautions": ["In this cell, halving or doubling the Gaussian changes the value at 300 K by 11%.", "In this cell, halving or doubling the Gaussian changes the value at 100 K by 35%."]}}, "dielectric_response": {"method": "Perturbation theory in r²SCAN+rVV10 by our DFT code, on a shifted 2×2×2 mesh, with the ions' part from the harmonic modes at Γ. One soft mode can dominate that part in a cell.", "known_error": "These weren't checked against measurements, and defect levels in a quenched cell's gap can inflate them. In 16 cells the electronic constant was a median 7% above that of a method in VASP, and the static one 11%.", "electronic_dielectric_constant": 10.3, "static_dielectric_constant": 16.3, "mean_born_charges_e": {"B": 1.08, "N": -2.4}}, "run_times": ["r²SCAN+rVV10 relaxation, perturbation theory with a field and Allen–Feldman sums in our DFT code (100 atoms): 318 s on 16 vCPUs (AMD EPYC)."]}